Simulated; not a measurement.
{"formula": "CoPt2O6", "space_group": "P-31m", "property": "electric field gradients and quadrupole couplings", "method": {"name": "r²SCAN+U (U = 2.3 eV on Co)", "program": "dft", "known_error": "In our tests on 74 crystals, none a known magnet or with a U, 83 quadrupole couplings lay typically 10% from the measured ones, but small ones can be far off, and in four salts with nearly degenerate d orbitals Fe's Mössbauer splittings were mostly 1.6 to 3 times too large."}, "notes": ["The gradients are for atoms at rest. Vzz is the tensor's principal value of largest size. A coupling is the size of eQVzz/h, for the isotope's tabulated quadrupole moment Q (Stone, IAEA, INDC(NDS)-0833, 2021).", "Spin–orbit coupling is left out, which can move the gradients at and beside Pt. In our tests it moved some heavy elements' by next to nothing, and Bi's in Bi₂Se₃ by over half.", "The gradients are those of the magnetic state, whose order, uneven filling of the orbitals or slight distortion can give a site a gradient or an asymmetry that the structure's symmetry forbids. Where it makes a site's atoms differ, the largest is given. An NQR line leaves out the hyperfine field of that order, which would split it.", "The remaining notes are on the crystal's structure and ground state.", "r²SCAN+U can choose the wrong magnetic order, or give one to a crystal that really has none."], "caution": "Some of these results are doubtful; see the notes after them.", "structure": {"cell": {"a": 5.16, "c": 4.184}, "sites": [["Co", "1a", 0, 0, 0], ["Pt", "2d", "1/3", "2/3", 0.5], ["O", "6k", 0.3447, 0, 0.2519]], "relaxed_in": "r²SCAN+U (U = 2.3 eV on Co)", "starting_structure": "a calculated one from the Alexandria database"}, "values": {"sites": {"Co": {"Vzz_1e21_V_per_m2": 8.33, "asymmetry": 0.0, "Vzz_axis": "along c", "isotope": "59Co", "quadrupole_coupling_size_MHz": 84.6, "highest_NQR_line_MHz": 18.1}, "Pt": {"Vzz_1e21_V_per_m2": null}, "O": {"Vzz_1e21_V_per_m2": -9.56, "asymmetry": 0.32, "isotope": "17O", "quadrupole_coupling_size_MHz": 5.92, "highest_NQR_line_MHz": 1.74}}}, "ground_state": {"method": "r²SCAN+U", "program": "dft", "energy_above_hull_meV_per_atom": 99, "magnetic_order": "ferromagnetic"}, "notes_on_the_results": {"notes": ["In 10²¹ V/m², Vzz comes out as +5.82 (asymmetry 0.00) at Pt. That isn't given as a value, since it's what is left of large parts that cancel, on which our codes have disagreed.", "By Löwdin's projections, Co's d orbitals hold 7.12 electrons, and dxy + dx²−y² − (dxz + dyz)/2 − dz² is +0.26, with z along the axis of Vzz. These counts move charge from anions to cations, so they compare only between sites with like neighbours, and to about 0.03 electron. A positive imbalance makes Vzz more positive, but uneven p orbitals, which aren't counted, often outweigh it.", "At O, a coarser mesh of k-points may change the gradient by up to a quarter, or by 0.04 × 10²¹ V/m² where it is small.", "The remaining notes are on the crystal's structure and ground state.", "The electrons with a U may settle in several states, and this is the lowest that a search found in this cell.", "The crystal comes out as a metal with its U, which suits insulators: a U favours moments, and an order of charges or orbitals that would open a gap can be missed.", "Spin–orbit coupling takes the ground state's density of states at the Fermi level from 0.19 to 0.28 per eV per atom."]}, "run_times": {"this_property": ["r²SCAN+U single point with electric field gradients, 2 runs (9 atoms, spin-polarised): 58 s (2,058 k-points) and 64 s (4,374 k-points) on 16 vCPUs (AMD EPYC).", "r²SCAN+U single point (9 atoms, 1,200 k-points, spin-polarised): 29 s on 16 vCPUs (AMD EPYC).", "Together these used 40 vCPU-minutes."]}}